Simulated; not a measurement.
{"formula": "In3MoO7", "space_group": "P2_1", "property": "phonon spectrum", "method": {"name": "harmonic phonons by finite displacements in r²SCAN+U", "program": "Our DFT code for the forces and phonopy 4.13 for the interpolation, with our own scripts for the force constants and sums", "known_error": "In our tests of r²SCAN, 11 of 136 crystals with a measured structure had an imaginary mode, and in 7 crystals whose lowest mode was at 20i to 73i cm⁻¹, VASP's lay within 9 cm⁻¹ of it."}, "notes": ["The force constants are from frozen waves at 8 distinct wavevectors, on a superlattice that is at least 12 Å across.", "Its magnetic state has less symmetry than its space group, as has any distortion that comes with it, which can split modes, and where it makes two kinds of one named point, the softer is listed.", "The LO–TO splitting is from Born charges and ε∞ found by perturbation theory in our DFT code with PBEsol+U, on the crystal as relaxed in PBEsol+U, with a U of 4.38 eV on Mo, so the longitudinal modes and the highest frequency are less sure than the rest.", "The optical frequencies at Γ are without the shift of the longitudinal modes.", "The zone's boundary is listed only where a wave doubles the cell.", "The dispersion's lines are in the reciprocal axes of the conventional cell, and run from Γ up to the wave that doubles the primitive cell. A point with * is interpolated, which is least sure for the lowest branches, and can make a real mode imaginary. At ζ = 0 the longitudinal modes have their shift for that direction. The moments make some equivalent directions unlike. Each line is only one of those, and its indices don't say which.", "A negative frequency is an imaginary one.", "Wavevectors q are in the reciprocal axes of the conventional cell.", "The remaining notes are on the crystal's structure and ground state.", "The gap in r²SCAN+U may be too narrow, but a U on Mo or W can also open a gap in a crystal that is really a metal.", "r²SCAN+U can choose the wrong magnetic order, or give one to a crystal that really has none.", "A U can give moments to a compound with one d electron that really has none, as it does the metal SrVO₃, and VO₂, whose ions really pair.", "With a U, an order of the d orbitals can distort a crystal far more than it really does."], "caution": "Some of these results are doubtful; see the notes after them.", "structure": {"cell": {"a": 6.093, "b": 7.248, "c": 6.379, "beta": 108.63}, "sites": [["In", "2a", 0.0024, 0, 0.0234], ["In", "2a", 0.4616, 0.9893, 0.5022], ["In", "2a", 0.488, 0.25, 0.9779], ["Mo", "2a", 0.0016, 0.7556, 0.5032], ["O", "2a", 0.0684, 0.0001, 0.4133], ["O", "2a", 0.1045, 0.2291, 0.8473], ["O", "2a", 0.1137, 0.7788, 0.8334], ["O", "2a", 0.2871, 0.6898, 0.4997], ["O", "2a", 0.3188, 0.2743, 0.5548], ["O", "2a", 0.3809, 0.0032, 0.1576], ["O", "2a", 0.3875, 0.4919, 0.1466]], "relaxed_in": "r²SCAN+U (U = 2.7 eV on Mo)", "starting_structure": "a calculated one from the Alexandria database"}, "values": {"has_imaginary_modes": true, "most_imaginary_frequency_cm-1": -65, "most_imaginary_at": "q = (1/2, 0, 0)", "highest_frequency_cm-1": 902, "optical_frequencies_at_gamma_cm-1": [50, 78, 86, 97, 101, 103, 111, 117, 123, 134, 141, 148, 152, 158, 160, 172, 176, 187, 191, 191, 194, 199, 213, 222, 233, 248, 260, 271, 272, 286, 288, 300, 310, 311, 318, 325, 346, 347, 371, 373, 389, 396, 404, 423, 431, 444, 453, 463, 480, 498, 526, 526, 536, 537, 569, 592, 594, 637, 668, 697, 761, 874, 894], "highest_longitudinal_frequency_at_gamma_cm-1": 902, "frequencies_at_zone_boundary_cm-1": {"q = (1/2, 0, 0)": [-65, 66, 71, 73, 79, 86, 88, 108, 116, 119, 125, 127, 129, 137, 140, 151, 151, 154, 172, 179, 187, 188, 192, 209, 210, 221, 228, 242, 250, 259, 269, 278, 288, 292, 294, 302, 307, 329, 331, 339, 365, 374, 384, 407, 407, 418, 421, 434, 438, 457, 474, 475, 497, 502, 526, 544, 574, 577, 607, 617, 669, 686, 735, 831, 857, 899], "q = (1/2, 0, 1/2)": [-34, 49, 62, 76, 89, 92, 94, 102, 106, 114, 116, 118, 127, 136, 142, 143, 145, 158, 163, 175, 185, 194, 204, 207, 213, 225, 236, 246, 255, 259, 264, 282, 287, 293, 296, 297, 311, 325, 339, 355, 356, 360, 370, 376, 388, 396, 434, 440, 458, 459, 471, 502, 506, 514, 537, 551, 561, 561, 624, 624, 667, 685, 734, 822, 854, 894], "q = (1/2, 1/2, 1/2)": [19, 20, 62, 62, 93, 93, 106, 106, 110, 110, 123, 123, 127, 128, 139, 139, 149, 149, 179, 179, 196, 196, 204, 204, 222, 222, 238, 239, 247, 247, 259, 259, 292, 292, 312, 312, 321, 321, 348, 348, 358, 358, 387, 387, 399, 399, 434, 434, 456, 456, 472, 472, 508, 508, 547, 547, 564, 565, 614, 614, 687, 687, 780, 780, 878, 878], "q = (0, 1/2, 0)": [35, 36, 65, 65, 88, 88, 100, 100, 109, 109, 125, 125, 130, 130, 153, 153, 161, 161, 179, 179, 181, 181, 197, 197, 208, 208, 216, 216, 242, 242, 271, 271, 290, 290, 310, 310, 321, 321, 353, 353, 378, 378, 385, 385, 405, 405, 442, 442, 452, 452, 464, 464, 519, 519, 530, 530, 555, 555, 610, 610, 658, 658, 761, 761, 886, 886], "q = (1/2, 1/2, 0)": [42, 42, 62, 62, 90, 90, 100, 100, 110, 110, 121, 121, 132, 133, 145, 145, 156, 156, 173, 173, 184, 184, 202, 202, 216, 216, 233, 234, 241, 241, 263, 263, 286, 286, 315, 315, 328, 328, 338, 338, 369, 369, 399, 399, 415, 415, 427, 427, 435, 435, 472, 472, 505, 505, 532, 532, 574, 574, 609, 609, 687, 688, 784, 784, 881, 881], "q = (0, 1/2, 1/2)": [48, 48, 76, 76, 95, 95, 101, 101, 110, 110, 124, 124, 136, 136, 150, 150, 161, 161, 174, 174, 190, 190, 197, 198, 207, 207, 222, 222, 233, 233, 271, 271, 292, 292, 307, 307, 329, 329, 338, 338, 364, 365, 377, 377, 406, 406, 444, 444, 452, 452, 475, 475, 513, 513, 534, 534, 570, 570, 624, 624, 656, 656, 751, 751, 884, 884], "q = (0, 0, 1/2)": [52, 58, 73, 76, 82, 82, 87, 106, 109, 115, 123, 123, 131, 136, 141, 142, 156, 159, 167, 169, 178, 180, 204, 206, 214, 219, 228, 240, 257, 260, 275, 278, 284, 293, 300, 312, 328, 329, 331, 345, 353, 363, 369, 384, 395, 399, 425, 438, 442, 470, 472, 496, 524, 527, 535, 540, 563, 575, 603, 628, 655, 667, 696, 761, 875, 893]}, "dispersion_cm-1": {"(ζ, 0, 0)": {"ζ = 0": [0, 0, 0, 50, 80, 86, 98, 101, 108, 111, 117, 123, 137, 141, 148, 152, 158, 160, 174, 183, 187, 191, 192, 199, 210, 222, 227, 235, 257, 260, 272, 273, 286, 288, 301, 310, 316, 325, 346, 346, 357, 371, 389, 389, 397, 414, 423, 444, 453, 453, 472, 480, 498, 526, 526, 537, 555, 580, 594, 595, 637, 697, 727, 796, 874, 901], "ζ = 1/4*": [33, 45, 52, 71, 85, 89, 95, 103, 111, 115, 118, 128, 133, 136, 142, 143, 155, 163, 167, 168, 179, 189, 197, 205, 210, 228, 231, 238, 246, 261, 273, 279, 284, 291, 297, 311, 322, 324, 328, 337, 360, 372, 386, 402, 406, 410, 428, 433, 440, 458, 472, 479, 497, 513, 525, 541, 566, 580, 598, 630, 631, 694, 731, 809, 870, 899], "ζ = 1/2": [-65, 66, 71, 73, 79, 86, 88, 108, 116, 119, 125, 127, 129, 137, 140, 151, 151, 154, 172, 179, 187, 188, 192, 209, 210, 221, 228, 242, 250, 259, 269, 278, 288, 292, 294, 302, 307, 329, 331, 339, 365, 374, 384, 407, 407, 418, 421, 434, 438, 457, 474, 475, 497, 502, 526, 544, 574, 577, 607, 617, 669, 686, 735, 831, 857, 899]}, "(0, ζ, 0)": {"ζ = 0": [0, 0, 0, 59, 78, 97, 98, 102, 103, 111, 118, 125, 134, 142, 150, 152, 159, 160, 172, 176, 188, 191, 193, 194, 199, 213, 223, 233, 248, 260, 271, 272, 287, 300, 308, 311, 318, 324, 345, 347, 371, 373, 388, 396, 396, 404, 431, 434, 444, 456, 463, 480, 517, 526, 529, 536, 537, 569, 592, 635, 638, 668, 739, 761, 875, 894], "ζ = 1/4*": [31, 38, 46, 70, 76, 82, 99, 101, 103, 111, 121, 127, 133, 138, 154, 155, 159, 166, 166, 170, 188, 192, 192, 195, 200, 209, 228, 231, 234, 260, 262, 279, 289, 291, 308, 309, 320, 322, 350, 353, 371, 374, 385, 392, 402, 405, 436, 439, 446, 453, 463, 475, 516, 524, 531, 532, 541, 565, 598, 624, 648, 665, 748, 763, 878, 893], "ζ = 1/2": [35, 36, 65, 65, 88, 88, 100, 100, 109, 109, 125, 125, 130, 130, 153, 153, 161, 161, 179, 179, 181, 181, 197, 197, 208, 208, 216, 216, 242, 242, 271, 271, 290, 290, 310, 310, 321, 321, 353, 353, 378, 378, 385, 385, 405, 405, 442, 442, 452, 452, 464, 464, 519, 519, 530, 530, 555, 555, 610, 610, 658, 658, 761, 761, 886, 886]}, "(0, 0, ζ)": {"ζ = 0": [0, 0, 0, 50, 86, 91, 97, 101, 111, 117, 123, 126, 139, 141, 148, 152, 158, 167, 176, 187, 188, 191, 194, 199, 206, 213, 222, 245, 257, 260, 271, 276, 286, 288, 302, 310, 314, 319, 325, 346, 352, 371, 373, 389, 404, 409, 423, 436, 453, 463, 480, 498, 505, 526, 531, 537, 568, 575, 594, 628, 637, 669, 697, 761, 874, 894], "ζ = 1/4*": [42, 45, 48, 75, 82, 88, 96, 98, 111, 115, 120, 126, 133, 138, 145, 152, 153, 161, 172, 179, 184, 194, 197, 204, 207, 215, 222, 242, 254, 263, 273, 279, 281, 290, 296, 316, 323, 325, 329, 345, 353, 361, 372, 381, 398, 418, 428, 436, 441, 463, 486, 495, 511, 523, 531, 540, 567, 576, 599, 627, 648, 668, 697, 761, 875, 894], "ζ = 1/2": [52, 58, 73, 76, 82, 82, 87, 106, 109, 115, 123, 123, 131, 136, 141, 142, 156, 159, 167, 169, 178, 180, 204, 206, 214, 219, 228, 240, 257, 260, 275, 278, 284, 293, 300, 312, 328, 329, 331, 345, 353, 363, 369, 384, 395, 399, 425, 438, 442, 470, 472, 496, 524, 527, 535, 540, 563, 575, 603, 628, 655, 667, 696, 761, 875, 893]}}, "density_of_states": {"bin_width_cm-1": 50, "percent_of_modes": [2, 9, 13, 11, 9, 8, 9, 7, 7, 5, 6, 3, 3, 3, 1, 2, 0, 3, 0], "percent_imaginary": 0.4}, "mean_frequency_cm-1": null, "zero_point_energy_meV_per_atom": null, "vibrational_entropy_J_per_K_mol_atoms": null, "isochoric_heat_capacity_J_per_K_mol_atoms": null}, "ground_state": {"method": "r²SCAN+U", "program": "our DFT code", "energy_above_hull_meV_per_atom": 81, "magnetic_order": "ferromagnetic", "kind_of_order_is_decided_in_this_method": false}, "notes_on_the_results": {"notes": ["There are imaginary modes at 2 of the 8 wavevectors that were calculated. The lowest calculated mode is 65i cm⁻¹ at q = (1/2, 0, 0). It has 75% of its kinetic energy on O and 20% on In. O moves furthest. So the crystal would distort at 0 K, unless zero-point motion prevents it. Heat can make such a structure stable, which harmonic phonons can't show.", "The sums over the modes don't count as values, since they need every mode to be real. With every imaginary mode, which is 0.4% of all, taken as a real one of the same size, the sums over the zone give a mean frequency of 328 cm⁻¹, a zero-point energy of 61.0 meV per atom, and at 298 K an entropy of 22.4 and a heat capacity of 19.7 J/(K·mol of atoms). The lowest gap in the spectrum runs from 831 to 854 cm⁻¹.", "The forces are those of its calculated ferromagnetic order at 0 K.", "Its d or f orbitals are ordered, and how its modes split depends on which of their states the search found.", "The remaining notes are on the crystal's structure and ground state.", "The crystal's relaxation began in space group C222_1 with 22 atoms in the primitive cell, and didn't keep that symmetry.", "The magnetic order is undecided, since an order that lay near or below parallel spins in rougher runs has no final run on this structure."]}, "run_times": {"this_property": ["Our DFT code, r²SCAN+U single point, 595 runs (spin-polarised): from 63 s (44 atoms, 72 k-points) to 6.0 min (88 atoms, 36 k-points) on 16 vCPUs, summing to 31 h.", "Our DFT code, PBEsol+U single point, 4 runs (spin-polarised): from 22 s (44 atoms, 20 k-points) to 97 s (44 atoms, 96 k-points) on 16 vCPUs (AMD EPYC), summing to 2.8 min.", "Our DFT code, PBEsol+U search for the lowest filling of the orbitals (44 atoms, 6 k-points, spin-polarised, light settings): 5.3 min on 4 vCPUs (AMD EPYC).", "Our DFT code, PBEsol+U relaxation, 2 runs (44 atoms, spin-polarised): 85 s (84 k-points, 2 steps) and 2.8 min (40 k-points, 11 steps) on 16 vCPUs (AMD EPYC).", "Our DFT code, PBEsol+U single point with band energies, 3 runs (22 atoms, 144 k-points, spin-polarised): from 28 s (bands at 30 k-points) to 97 s (bands at 251 k-points) on 16 vCPUs (AMD EPYC), summing to 2.8 min.", "Our DFT code, PBEsol+U DFPT permittivity and Born charges with their ground state (22 atoms, 90 k-points, further k-points of its own for the field's response, spin-polarised): 2.2 min on 16 vCPUs (AMD EPYC).", "phonopy, phonon spectrum and thermal properties from given force constants (22 atoms): 13 s on 4 vCPUs (AMD EPYC).", "phonopy, phonon density of states from given force constants (22 atoms): 5 s on 4 vCPUs (AMD EPYC).", "phonopy, phonon dispersion from given force constants (22 atoms): 2 s on 4 vCPUs (AMD EPYC).", "Together these used 494 vCPU-hours."]}}